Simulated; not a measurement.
{"material": "amorphous Ba₀.₈Nb₀.₂O₁.₁₁N₀.₁₂ on 4H-SiC", "family": "amorphous insulators on GaN and silicon carbide", "design": {"channel": "4H-SiC", "host": "Ba", "guest": "Nb", "share": 0.2, "nitrogen": 0.1}, "what": "one periodic stack of amorphous Ba₀.₈Nb₀.₂O₁.₁₁N₀.₁₂ and 4H-SiC(0001), with two interfaces", "formula": "Ba32Nb8C120H24N6O55Si120", "method": "Quenched from the melt with the learned potential PET-MAD, and partly relaxed in r²SCAN with the channel's inner planes held. The barriers use this stack's line-up, HSE06 edges for the channel, and dielectric-dependent PBE0 edges for the vibrating glass. The channel is two mirrored halves, whose backs are capped with hydrogen and face each other across a gap.", "check_against_measurements": {"summary": "Barriers for holes were compared with 18 photoemission values from three groups, mostly of simple oxides on GaN. A change of insulator within one group's values was 0.63 eV off, against 1.03 eV for predicting no change, but among the metal oxides alone it was hardly better than predicting no change. Barriers for electrons failed the same check (1.6 eV off, no better than no change), and oxynitrides, the interface's own dipole and the other properties are unchecked.", "properties": {"barrier for holes": {"bar": "missed, with an error in a change of 0.63 eV, where 0.5 was allowed and predicting no change gives 1.03", "least_change_taken_as_resolved": "0.65 eV"}}, "failed": {"barrier for electrons": "an error in a change of 1.63 eV, against a bar of 0.50 and 1.60 for predicting no change"}}, "known_limit": "Against 12 measured cases on GaN and SiC, ten of this method's conduction edges were within about 0.8 eV, as often high as low. MgO's was about 3 eV too low, and that of an oxide of Al and Ti 1.5 eV too high. So a change in the barrier for electrons between insulators was no better than predicting none.", "caveats": ["By our own rule, a cell is partly crystallised if its cations' strongest Bragg peak is over half a perfect crystal's. Glassy ones have 0.15 to 0.4 of it, and some lie between.", "The hybrid's gaps of these glasses can miss those of real films by about 2 eV either way. Silica's is 9.9 eV against a measured 8.9 (Afanas'ev and Stesmans, 2000), and MgO's barriers on GaN are 2.3 eV for holes and 0.1 for electrons, against a measured 1.2 and 2.8 (Supardan and colleagues, 2019)."], "quench_ps": 13.8, "partly_crystallised": false, "strongest_bragg_peak_of_the_cations": 0.336, "barriers_ev": {"electrons": -1.266, "holes": 2.454}, "r2scan_gap_at_one_k_point_ev": 0.886, "largest_force_left_ev_angstrom": 0.136, "structure_from_learned_potential": {"lattice_angstrom": [[9.228, 5.328, 0.0], [-9.228, 5.328, 0.0], [0.0, 0.0, 54.755]], "sites_fractional": [["Si", 0.0061, 0.5139, 0.5027], ["Si", 0.1847, 0.8725, 0.5005], ["Si", 0.9951, 0.0022, 0.5038], ["Si", 0.1616, 0.3402, 0.5026], ["Si", 0.3336, 0.67, 0.4909], ["Si", 0.3202, 0.1438, 0.5011], ["Si", 0.4929, 0.494, 0.5022], ["Si", 0.6642, 0.8262, 0.5014], ["Si", 0.4992, 0.995, 0.4996], ["Si", 0.6656, 0.3327, 0.5027], ["Si", 0.8365, 0.6699, 0.5013], ["Si", 0.8293, 0.1675, 0.5029], ["C", 0.1709, 0.6811, 0.4901], ["C", 0.3453, 0.0049, 0.485], ["C", 0.163, 0.1698, 0.4909], ["C", 0.3306, 0.4999, 0.4888], ["C", 0.5041, 0.8325, 0.4873], ["C", 0.4934, 0.3264, 0.4912], ["C", 0.6642, 0.6608, 0.4896], ["C", 0.8296, 0.9992, 0.4904], ["C", 0.6656, 0.1667, 0.4898], ["C", 0.8344, 0.5018, 0.4901], ["C", 0.0024, 0.8401, 0.4899], ["C", 0.9974, 0.3393, 0.4904], ["Si", 0.1658, 0.6696, 0.4542], ["Si", 0.3351, 0.0011, 0.4527], ["Si", 0.1653, 0.1671, 0.4557], ["Si", 0.333, 0.4983, 0.4539], ["Si", 0.5022, 0.8345, 0.4532], ["Si", 0.4988, 0.3313, 0.4557], ["Si", 0.6667, 0.6654, 0.4551], ["Si", 0.8333, 0.0001, 0.4556], ["Si", 0.6666, 0.1674, 0.4552], ["Si", 0.8329, 0.4993, 0.4554], ["Si", 0.0004, 0.8352, 0.4552], ["Si", 0.9984, 0.3336, 0.4556], ["C", 0.1667, 0.5, 0.4431], ["C", 0.3333, 0.8333, 0.4431], ["C", 0.1667, 1.0, 0.4431], ["C", 0.3333, 0.3333, 0.4431], ["C", 0.5, 0.6667, 0.4431], ["C", 0.5, 0.1667, 0.4431], ["C", 0.6667, 0.5, 0.4431], ["C", 0.8333, 0.8333, 0.4431], ["C", 0.6667, 1.0, 0.4431], ["C", 0.8333, 0.3333, 0.4431], ["C", 0.0, 0.6667, 0.4431], ["C", 0.0, 0.1667, 0.4431], ["Si", 0.1667, 0.5, 0.4085], ["Si", 0.3333, 0.8333, 0.4085], ["Si", 0.1667, 1.0, 0.4085], ["Si", 0.3333, 0.3333, 0.4085], ["Si", 0.5, 0.6667, 0.4085], ["Si", 0.5, 0.1667, 0.4085], ["Si", 0.6667, 0.5, 0.4085], ["Si", 0.8333, 0.8333, 0.4085], ["Si", 0.6667, 1.0, 0.4085], ["Si", 0.8333, 0.3333, 0.4085], ["Si", 0.0, 0.6667, 0.4085], ["Si", 0.0, 0.1667, 0.4085], ["C", 0.1667, 0.6667, 0.397], ["C", 0.3333, 0.0, 0.397], ["C", 0.1667, 0.1667, 0.397], ["C", 0.3333, 0.5, 0.397], ["C", 0.5, 0.8333, 0.397], ["C", 0.5, 0.3333, 0.397], ["C", 0.6667, 0.6667, 0.397], ["C", 0.8333, 0.0, 0.397], ["C", 0.6667, 0.1667, 0.397], ["C", 0.8333, 0.5, 0.397], ["C", 0.0, 0.8333, 0.397], ["C", 0.0, 0.3333, 0.397], ["Si", 0.1667, 0.6667, 0.3625], ["Si", 0.3333, 0.0, 0.3625], ["Si", 0.1667, 0.1667, 0.3625], ["Si", 0.3333, 0.5, 0.3625], ["Si", 0.5, 0.8333, 0.3625], ["Si", 0.5, 0.3333, 0.3625], ["Si", 0.6667, 0.6667, 0.3625], ["Si", 0.8333, 0.0, 0.3625], ["Si", 0.6667, 0.1667, 0.3625], ["Si", 0.8333, 0.5, 0.3625], ["Si", 0.0, 0.8333, 0.3625], ["Si", 0.0, 0.3333, 0.3625], ["C", 1.0, 0.5, 0.3511], ["C", 0.1667, 0.8333, 0.3511], ["C", 0.0, 0.0, 0.3511], ["C", 0.1667, 0.3333, 0.3511], ["C", 0.3333, 0.6667, 0.3511], ["C", 0.3333, 0.1667, 0.3511], ["C", 0.5, 0.5, 0.3511], ["C", 0.6667, 0.8333, 0.3511], ["C", 0.5, 1.0, 0.3511], ["C", 0.6667, 0.3333, 0.3511], ["C", 0.8333, 0.6667, 0.3511], ["C", 0.8333, 0.1667, 0.3511], ["Si", 1.0, 0.5, 0.3166], ["Si", 0.1667, 0.8333, 0.3166], ["Si", 0.0, 0.0, 0.3166], ["Si", 0.1667, 0.3333, 0.3166], ["Si", 0.3333, 0.6667, 0.3166], ["Si", 0.3333, 0.1667, 0.3166], ["Si", 0.5, 0.5, 0.3166], ["Si", 0.6667, 0.8333, 0.3166], ["Si", 0.5, 1.0, 0.3166], ["Si", 0.6667, 0.3333, 0.3166], ["Si", 0.8333, 0.6667, 0.3166], ["Si", 0.8333, 0.1667, 0.3166], ["C", 0.1667, 0.6667, 0.305], ["C", 0.3333, 0.0, 0.305], ["C", 0.1667, 0.1667, 0.305], ["C", 0.3333, 0.5, 0.305], ["C", 0.5, 0.8333, 0.305], ["C", 0.5, 0.3333, 0.305], ["C", 0.6667, 0.6667, 0.305], ["C", 0.8333, 0.0, 0.305], ["C", 0.6667, 0.1667, 0.305], ["C", 0.8333, 0.5, 0.305], ["C", 0.0, 0.8333, 0.305], ["C", 0.0, 0.3333, 0.305], ["H", 0.1667, 0.6667, 0.2855], ["H", 0.3333, 0.0, 0.2855], ["H", 0.1667, 0.1667, 0.2855], ["H", 0.3333, 0.5, 0.2855], ["H", 0.5, 0.8333, 0.2855], ["H", 0.5, 0.3333, 0.2855], ["H", 0.6667, 0.6667, 0.2855], ["H", 0.8333, 0.0, 0.2855], ["H", 0.6667, 0.1667, 0.2855], ["H", 0.8333, 0.5, 0.2855], ["H", 0.0, 0.8333, 0.2855], ["H", 0.0, 0.3333, 0.2855], ["Si", 0.9983, 0.4993, 0.0095], ["Si", 0.1654, 0.8312, 0.9994], ["Si", 0.0003, 0.0036, 0.9979], ["Si", 0.1666, 0.336, 0.9998], ["Si", 0.3357, 0.6671, 0.9996], ["Si", 0.3341, 0.1641, 0.9988], ["Si", 0.4991, 0.4996, 0.9984], ["Si", 0.6658, 0.8358, 0.9969], ["Si", 0.4944, 0.9948, 0.0014], ["Si", 0.6637, 0.3296, 0.9977], ["Si", 0.8368, 0.6724, 0.9983], ["Si", 0.8313, 0.1718, 0.9997], ["C", 0.1678, 0.6662, 0.0121], ["C", 0.3294, 0.9977, 0.012], ["C", 0.1679, 0.1683, 0.0104], ["C", 0.3336, 0.501, 0.0113], ["C", 0.5002, 0.8314, 0.0117], ["C", 0.5003, 0.3329, 0.0106], ["C", 0.6676, 0.669, 0.0099], ["C", 0.8325, 0.0024, 0.01], ["C", 0.663, 0.1657, 0.0115], ["C", 0.8301, 0.4997, 0.0107], ["C", 0.001, 0.8363, 0.0109], ["C", 0.9995, 0.3326, 0.013], ["Si", 0.1685, 0.668, 0.0469], ["Si", 0.3323, 0.0002, 0.046], ["Si", 0.1674, 0.1667, 0.0452], ["Si", 0.3342, 0.5003, 0.0456], ["Si", 0.501, 0.8327, 0.0458], ["Si", 0.4997, 0.3327, 0.0452], ["Si", 0.6669, 0.6681, 0.0449], ["Si", 0.8325, 0.9994, 0.045], ["Si", 0.6654, 0.1662, 0.0457], ["Si", 0.8307, 0.4998, 0.0464], ["Si", 0.0001, 0.8349, 0.0453], ["Si", 0.0001, 0.3318, 0.0472], ["C", 0.1667, 0.5, 0.0574], ["C", 0.3333, 0.8333, 0.0574], ["C", 0.1667, 1.0, 0.0574], ["C", 0.3333, 0.3333, 0.0574], ["C", 0.5, 0.6667, 0.0574], ["C", 0.5, 0.1667, 0.0574], ["C", 0.6667, 0.5, 0.0574], ["C", 0.8333, 0.8333, 0.0574], ["C", 0.6667, 1.0, 0.0574], ["C", 0.8333, 0.3333, 0.0574], ["C", 0.0, 0.6667, 0.0574], ["C", 0.0, 0.1667, 0.0574], ["Si", 0.1667, 0.5, 0.092], ["Si", 0.3333, 0.8333, 0.092], ["Si", 0.1667, 1.0, 0.092], ["Si", 0.3333, 0.3333, 0.092], ["Si", 0.5, 0.6667, 0.092], ["Si", 0.5, 0.1667, 0.092], ["Si", 0.6667, 0.5, 0.092], ["Si", 0.8333, 0.8333, 0.092], ["Si", 0.6667, 1.0, 0.092], ["Si", 0.8333, 0.3333, 0.092], ["Si", 0.0, 0.6667, 0.092], ["Si", 0.0, 0.1667, 0.092], ["C", 0.1667, 0.6667, 0.1035], ["C", 0.3333, 0.0, 0.1035], ["C", 0.1667, 0.1667, 0.1035], ["C", 0.3333, 0.5, 0.1035], ["C", 0.5, 0.8333, 0.1035], ["C", 0.5, 0.3333, 0.1035], ["C", 0.6667, 0.6667, 0.1035], ["C", 0.8333, 0.0, 0.1035], ["C", 0.6667, 0.1667, 0.1035], ["C", 0.8333, 0.5, 0.1035], ["C", 0.0, 0.8333, 0.1035], ["C", 0.0, 0.3333, 0.1035], ["Si", 0.1667, 0.6667, 0.138], ["Si", 0.3333, 0.0, 0.138], ["Si", 0.1667, 0.1667, 0.138], ["Si", 0.3333, 0.5, 0.138], ["Si", 0.5, 0.8333, 0.138], ["Si", 0.5, 0.3333, 0.138], ["Si", 0.6667, 0.6667, 0.138], ["Si", 0.8333, 0.0, 0.138], ["Si", 0.6667, 0.1667, 0.138], ["Si", 0.8333, 0.5, 0.138], ["Si", 0.0, 0.8333, 0.138], ["Si", 0.0, 0.3333, 0.138], ["C", 1.0, 0.5, 0.1494], ["C", 0.1667, 0.8333, 0.1494], ["C", 0.0, 0.0, 0.1494], ["C", 0.1667, 0.3333, 0.1494], ["C", 0.3333, 0.6667, 0.1494], ["C", 0.3333, 0.1667, 0.1494], ["C", 0.5, 0.5, 0.1494], ["C", 0.6667, 0.8333, 0.1494], ["C", 0.5, 1.0, 0.1494], ["C", 0.6667, 0.3333, 0.1494], ["C", 0.8333, 0.6667, 0.1494], ["C", 0.8333, 0.1667, 0.1494], ["Si", 1.0, 0.5, 0.1839], ["Si", 0.1667, 0.8333, 0.1839], ["Si", 0.0, 0.0, 0.1839], ["Si", 0.1667, 0.3333, 0.1839], ["Si", 0.3333, 0.6667, 0.1839], ["Si", 0.3333, 0.1667, 0.1839], ["Si", 0.5, 0.5, 0.1839], ["Si", 0.6667, 0.8333, 0.1839], ["Si", 0.5, 1.0, 0.1839], ["Si", 0.6667, 0.3333, 0.1839], ["Si", 0.8333, 0.6667, 0.1839], ["Si", 0.8333, 0.1667, 0.1839], ["C", 0.1667, 0.6667, 0.1955], ["C", 0.3333, 0.0, 0.1955], ["C", 0.1667, 0.1667, 0.1955], ["C", 0.3333, 0.5, 0.1955], ["C", 0.5, 0.8333, 0.1955], ["C", 0.5, 0.3333, 0.1955], ["C", 0.6667, 0.6667, 0.1955], ["C", 0.8333, 0.0, 0.1955], ["C", 0.6667, 0.1667, 0.1955], ["C", 0.8333, 0.5, 0.1955], ["C", 0.0, 0.8333, 0.1955], ["C", 0.0, 0.3333, 0.1955], ["H", 0.1667, 0.6667, 0.215], ["H", 0.3333, 0.0, 0.215], ["H", 0.1667, 0.1667, 0.215], ["H", 0.3333, 0.5, 0.215], ["H", 0.5, 0.8333, 0.215], ["H", 0.5, 0.3333, 0.215], ["H", 0.6667, 0.6667, 0.215], ["H", 0.8333, 0.0, 0.215], ["H", 0.6667, 0.1667, 0.215], ["H", 0.8333, 0.5, 0.215], ["H", 0.0, 0.8333, 0.215], ["H", 0.0, 0.3333, 0.215], ["Ba", 0.7877, 0.0707, 0.687], ["O", 0.3325, 0.6773, 0.9699], ["Ba", 0.6784, 0.5425, 0.9362], ["O", 0.3428, 0.1535, 0.9688], ["O", 0.8454, 0.6792, 0.5308], ["O", 0.8627, 0.1197, 0.6458], ["Ba", 0.3886, 0.6992, 0.5492], ["O", 0.7055, 0.2695, 0.6862], ["O", 0.4219, 0.5072, 0.7722], ["N", 0.2022, 0.9956, 0.745], ["O", 0.4399, 0.6287, 0.704], ["O", 0.0382, 0.5642, 0.7151], ["O", 0.1832, 0.2034, 0.7073], ["O", 0.0727, 0.3673, 0.9132], ["O", 0.6395, 0.3204, 0.8612], ["Ba", 0.9279, 0.3696, 0.5641], ["Nb", 0.0959, 0.0915, 0.7338], ["O", 0.3756, 0.2144, 0.8276], ["O", 0.3996, 0.9651, 0.707], ["O", 0.6639, 0.3343, 0.5324], ["Ba", 0.8983, 0.9208, 0.6274], ["O", 0.4905, 0.4937, 0.9692], ["O", 0.9816, 0.9989, 0.5334], ["O", 0.0006, 0.0082, 0.9683], ["O", 0.4604, 0.4912, 0.8546], ["Ba", 0.2454, 0.6968, 0.6866], ["O", 0.1035, 0.6266, 0.5945], ["Ba", 0.0546, 0.858, 0.9388], ["O", 0.1099, 0.2092, 0.7602], ["O", 0.7176, 0.3781, 0.5929], ["Ba", 0.4854, 0.0833, 0.8885], ["O", 0.3614, 0.2858, 0.6041], ["Nb", 0.3666, 0.966, 0.7405], ["O", 0.7063, 0.8414, 0.7825], ["O", 0.8498, 0.672, 0.9692], ["N", 0.2442, 0.0121, 0.5261], ["Ba", 0.1966, 0.4879, 0.7497], ["Ba", 0.8215, 0.0799, 0.7721], ["Ba", 0.4992, 0.1151, 0.5611], ["O", 0.8915, 0.9856, 0.7304], ["O", 0.6413, 0.4768, 0.815], ["Nb", 0.5173, 0.1599, 0.9491], ["O", 0.6363, 0.8015, 0.5304], ["O", 0.1937, 0.9743, 0.5951], ["O", 0.4323, 0.6907, 0.9217], ["O", 0.5641, 0.4717, 0.6704], ["O", 0.2321, 0.7983, 0.6418], ["O", 0.3043, 0.7817, 0.752], ["Ba", 0.492, 0.8429, 0.6211], ["O", 0.0075, 0.1998, 0.5905], ["O", 0.8198, 0.1664, 0.5323], ["Ba", 0.8387, 0.5433, 0.6839], ["O", 0.3852, 0.5957, 0.6507], ["Nb", 0.3048, 0.1083, 0.6189], ["Ba", 0.7525, 0.2665, 0.6318], ["O", 0.5298, 0.116, 0.7566], ["Ba", 0.6608, 0.5345, 0.5593], ["Ba", 0.0016, 0.6869, 0.7516], ["O", 0.1502, 0.3443, 0.9709], ["Ba", 0.7796, 0.9697, 0.564], ["Ba", 0.0505, 0.5094, 0.9515], ["Ba", 0.9011, 0.4673, 0.8193], ["Ba", 0.3804, 0.2591, 0.7809], ["Ba", 0.6206, 0.5127, 0.6196], ["O", 0.6775, 0.7475, 0.602], ["Ba", 0.7633, 0.3362, 0.7348], ["O", 0.4738, 0.9796, 0.972], ["N", 0.6512, 0.8424, 0.9651], ["Ba", 0.8658, 0.0883, 0.9384], ["O", 0.8455, 0.2107, 0.9713], ["O", 0.0524, 0.4997, 0.8549], ["Nb", 0.0675, 0.6562, 0.6265], ["O", 0.4676, 0.1132, 0.6335], ["O", 0.9357, 0.6071, 0.9193], ["N", 0.5679, 0.0186, 0.9283], ["O", 0.9566, 0.4467, 0.7739], ["Ba", 0.8811, 0.4159, 0.8902], ["O", 0.4657, 0.4836, 0.5314], ["Ba", 0.1295, 0.3204, 0.629], ["Ba", 0.419, 0.1844, 0.6811], ["Nb", 0.5199, 0.6201, 0.6742], ["Ba", 0.627, 0.6877, 0.742], ["Ba", 0.2999, 0.3425, 0.9388], ["Ba", 0.2568, 0.5201, 0.8813], ["O", 0.1634, 0.3659, 0.5317], ["O", 0.685, 0.7973, 0.6683], ["O", 0.1644, 0.8067, 0.9706], ["Nb", 0.4941, 0.8294, 0.947], ["O", 0.9048, 0.6744, 0.6343], ["O", 0.5052, 0.9038, 0.5798], ["Ba", 0.5293, 0.6567, 0.8083], ["O", 0.0362, 0.5573, 0.5315], ["O", 0.0238, 0.4933, 0.6454], ["N", 0.4767, 0.2341, 0.921], ["O", 0.1904, 0.1078, 0.6442], ["Ba", 0.0724, 0.7976, 0.5559], ["O", 0.7546, 0.5563, 0.7305], ["Ba", 0.1937, 0.2046, 0.559], ["N", 0.6611, 0.3246, 0.9662], ["O", 0.4749, 0.9526, 0.5281], ["Nb", 0.5269, 0.3734, 0.8417]]}, "structure_after_r2scan": {"lattice_angstrom": [[9.228, 5.328, 0.0], [-9.228, 5.328, 0.0], [0.0, 0.0, 54.755]], "sites_fractional": [["Si", 0.0048, 0.5131, 0.5024], ["Si", 0.1835, 0.8684, 0.4997], ["Si", 0.9944, 0.0008, 0.5032], ["Si", 0.1612, 0.3395, 0.5023], ["Si", 0.3328, 0.6686, 0.4912], ["Si", 0.3212, 0.1437, 0.5005], ["Si", 0.4937, 0.4941, 0.5019], ["Si", 0.6639, 0.826, 0.501], ["Si", 0.498, 0.9937, 0.4995], ["Si", 0.6652, 0.3322, 0.5023], ["Si", 0.8343, 0.6684, 0.5012], ["Si", 0.8278, 0.1659, 0.503], ["C", 0.1702, 0.6799, 0.4898], ["C", 0.3451, 0.0042, 0.4849], ["C", 0.1632, 0.1693, 0.491], ["C", 0.3304, 0.4991, 0.4888], ["C", 0.5031, 0.8315, 0.4874], ["C", 0.4936, 0.3266, 0.491], ["C", 0.664, 0.661, 0.4894], ["C", 0.8294, 0.9991, 0.4904], ["C", 0.6648, 0.1657, 0.4899], ["C", 0.8337, 0.5014, 0.49], ["C", 0.0012, 0.8383, 0.4899], ["C", 0.9964, 0.338, 0.4906], ["Si", 0.166, 0.6695, 0.4539], ["Si", 0.3354, 0.0011, 0.4525], ["Si", 0.1655, 0.1672, 0.4556], ["Si", 0.3331, 0.4985, 0.4538], ["Si", 0.5019, 0.8341, 0.4532], ["Si", 0.4987, 0.3312, 0.4555], ["Si", 0.6666, 0.6652, 0.455], ["Si", 0.8331, 0.9999, 0.4555], ["Si", 0.6663, 0.1669, 0.4552], ["Si", 0.8328, 0.4992, 0.4553], ["Si", 0.0002, 0.8346, 0.455], ["Si", 0.998, 0.3332, 0.4556], ["C", 0.1667, 0.5, 0.4431], ["C", 0.3333, 0.8333, 0.4431], ["C", 0.1667, 1.0, 0.4431], ["C", 0.3333, 0.3333, 0.4431], ["C", 0.5, 0.6667, 0.4431], ["C", 0.5, 0.1667, 0.4431], ["C", 0.6667, 0.5, 0.4431], ["C", 0.8333, 0.8333, 0.4431], ["C", 0.6667, 1.0, 0.4431], ["C", 0.8333, 0.3333, 0.4431], ["C", 0.0, 0.6667, 0.4431], ["C", 0.0, 0.1667, 0.4431], ["Si", 0.1667, 0.5, 0.4085], ["Si", 0.3333, 0.8333, 0.4085], ["Si", 0.1667, 1.0, 0.4085], ["Si", 0.3333, 0.3333, 0.4085], ["Si", 0.5, 0.6667, 0.4085], ["Si", 0.5, 0.1667, 0.4085], ["Si", 0.6667, 0.5, 0.4085], ["Si", 0.8333, 0.8333, 0.4085], ["Si", 0.6667, 1.0, 0.4085], ["Si", 0.8333, 0.3333, 0.4085], ["Si", 0.0, 0.6667, 0.4085], ["Si", 0.0, 0.1667, 0.4085], ["C", 0.1667, 0.6667, 0.397], ["C", 0.3333, 0.0, 0.397], ["C", 0.1667, 0.1667, 0.397], ["C", 0.3333, 0.5, 0.397], ["C", 0.5, 0.8333, 0.397], ["C", 0.5, 0.3333, 0.397], ["C", 0.6667, 0.6667, 0.397], ["C", 0.8333, 0.0, 0.397], ["C", 0.6667, 0.1667, 0.397], ["C", 0.8333, 0.5, 0.397], ["C", 0.0, 0.8333, 0.397], ["C", 0.0, 0.3333, 0.397], ["Si", 0.1667, 0.6667, 0.3625], ["Si", 0.3333, 0.0, 0.3625], ["Si", 0.1667, 0.1667, 0.3625], ["Si", 0.3333, 0.5, 0.3625], ["Si", 0.5, 0.8333, 0.3625], ["Si", 0.5, 0.3333, 0.3625], ["Si", 0.6667, 0.6667, 0.3625], ["Si", 0.8333, 0.0, 0.3625], ["Si", 0.6667, 0.1667, 0.3625], ["Si", 0.8333, 0.5, 0.3625], ["Si", 0.0, 0.8333, 0.3625], ["Si", 0.0, 0.3333, 0.3625], ["C", 1.0, 0.5, 0.3511], ["C", 0.1667, 0.8333, 0.3511], ["C", 0.0, 0.0, 0.3511], ["C", 0.1667, 0.3333, 0.3511], ["C", 0.3333, 0.6667, 0.3511], ["C", 0.3333, 0.1667, 0.3511], ["C", 0.5, 0.5, 0.3511], ["C", 0.6667, 0.8333, 0.3511], ["C", 0.5, 1.0, 0.3511], ["C", 0.6667, 0.3333, 0.3511], ["C", 0.8333, 0.6667, 0.3511], ["C", 0.8333, 0.1667, 0.3511], ["Si", 1.0, 0.5, 0.3166], ["Si", 0.1667, 0.8333, 0.3166], ["Si", 0.0, 0.0, 0.3166], ["Si", 0.1667, 0.3333, 0.3166], ["Si", 0.3333, 0.6667, 0.3166], ["Si", 0.3333, 0.1667, 0.3166], ["Si", 0.5, 0.5, 0.3166], ["Si", 0.6667, 0.8333, 0.3166], ["Si", 0.5, 1.0, 0.3166], ["Si", 0.6667, 0.3333, 0.3166], ["Si", 0.8333, 0.6667, 0.3166], ["Si", 0.8333, 0.1667, 0.3166], ["C", 0.1667, 0.6667, 0.305], ["C", 0.3333, 0.0, 0.305], ["C", 0.1667, 0.1667, 0.305], ["C", 0.3333, 0.5, 0.305], ["C", 0.5, 0.8333, 0.305], ["C", 0.5, 0.3333, 0.305], ["C", 0.6667, 0.6667, 0.305], ["C", 0.8333, 0.0, 0.305], ["C", 0.6667, 0.1667, 0.305], ["C", 0.8333, 0.5, 0.305], ["C", 0.0, 0.8333, 0.305], ["C", 0.0, 0.3333, 0.305], ["H", 0.1667, 0.6667, 0.2855], ["H", 0.3333, 0.0, 0.2855], ["H", 0.1667, 0.1667, 0.2855], ["H", 0.3333, 0.5, 0.2855], ["H", 0.5, 0.8333, 0.2855], ["H", 0.5, 0.3333, 0.2855], ["H", 0.6667, 0.6667, 0.2855], ["H", 0.8333, 0.0, 0.2855], ["H", 0.6667, 0.1667, 0.2855], ["H", 0.8333, 0.5, 0.2855], ["H", 0.0, 0.8333, 0.2855], ["H", 0.0, 0.3333, 0.2855], ["Si", 0.9984, 0.4985, 0.0091], ["Si", 0.1652, 0.8304, 0.9996], ["Si", 0.0017, 0.0039, 0.998], ["Si", 0.1662, 0.3362, 0.0001], ["Si", 0.3364, 0.667, 0.9999], ["Si", 0.3349, 0.1629, 0.9994], ["Si", 0.4972, 0.4973, 0.9984], ["Si", 0.6664, 0.8344, 0.9971], ["Si", 0.4943, 0.9942, 0.0017], ["Si", 0.664, 0.3297, 0.998], ["Si", 0.8369, 0.6711, 0.9985], ["Si", 0.8315, 0.1716, 0.9998], ["C", 0.1678, 0.6655, 0.012], ["C", 0.3297, 0.9964, 0.0121], ["C", 0.1687, 0.1684, 0.0104], ["C", 0.3339, 0.5008, 0.0114], ["C", 0.5011, 0.8316, 0.0116], ["C", 0.5002, 0.3324, 0.0107], ["C", 0.6669, 0.6671, 0.0096], ["C", 0.8331, 0.0018, 0.0098], ["C", 0.6628, 0.1648, 0.0114], ["C", 0.8306, 0.4992, 0.0108], ["C", 0.0009, 0.8359, 0.0108], ["C", 0.9992, 0.3321, 0.0131], ["Si", 0.1681, 0.6674, 0.0469], ["Si", 0.3321, 0.9998, 0.0461], ["Si", 0.1676, 0.1669, 0.0453], ["Si", 0.3342, 0.5002, 0.0457], ["Si", 0.5012, 0.8326, 0.0459], ["Si", 0.4998, 0.3326, 0.0453], ["Si", 0.6667, 0.6676, 0.0448], ["Si", 0.8325, 0.9993, 0.045], ["Si", 0.6652, 0.1659, 0.0457], ["Si", 0.831, 0.4995, 0.0464], ["Si", 0.0001, 0.8348, 0.0453], ["Si", 0.0, 0.3321, 0.0473], ["C", 0.1667, 0.5, 0.0574], ["C", 0.3333, 0.8333, 0.0574], ["C", 0.1667, 1.0, 0.0574], ["C", 0.3333, 0.3333, 0.0574], ["C", 0.5, 0.6667, 0.0574], ["C", 0.5, 0.1667, 0.0574], ["C", 0.6667, 0.5, 0.0574], ["C", 0.8333, 0.8333, 0.0574], ["C", 0.6667, 1.0, 0.0574], ["C", 0.8333, 0.3333, 0.0574], ["C", 0.0, 0.6667, 0.0574], ["C", 0.0, 0.1667, 0.0574], ["Si", 0.1667, 0.5, 0.092], ["Si", 0.3333, 0.8333, 0.092], ["Si", 0.1667, 1.0, 0.092], ["Si", 0.3333, 0.3333, 0.092], ["Si", 0.5, 0.6667, 0.092], ["Si", 0.5, 0.1667, 0.092], ["Si", 0.6667, 0.5, 0.092], ["Si", 0.8333, 0.8333, 0.092], ["Si", 0.6667, 1.0, 0.092], ["Si", 0.8333, 0.3333, 0.092], ["Si", 0.0, 0.6667, 0.092], ["Si", 0.0, 0.1667, 0.092], ["C", 0.1667, 0.6667, 0.1035], ["C", 0.3333, 0.0, 0.1035], ["C", 0.1667, 0.1667, 0.1035], ["C", 0.3333, 0.5, 0.1035], ["C", 0.5, 0.8333, 0.1035], ["C", 0.5, 0.3333, 0.1035], ["C", 0.6667, 0.6667, 0.1035], ["C", 0.8333, 0.0, 0.1035], ["C", 0.6667, 0.1667, 0.1035], ["C", 0.8333, 0.5, 0.1035], ["C", 0.0, 0.8333, 0.1035], ["C", 0.0, 0.3333, 0.1035], ["Si", 0.1667, 0.6667, 0.138], ["Si", 0.3333, 0.0, 0.138], ["Si", 0.1667, 0.1667, 0.138], ["Si", 0.3333, 0.5, 0.138], ["Si", 0.5, 0.8333, 0.138], ["Si", 0.5, 0.3333, 0.138], ["Si", 0.6667, 0.6667, 0.138], ["Si", 0.8333, 0.0, 0.138], ["Si", 0.6667, 0.1667, 0.138], ["Si", 0.8333, 0.5, 0.138], ["Si", 0.0, 0.8333, 0.138], ["Si", 0.0, 0.3333, 0.138], ["C", 1.0, 0.5, 0.1494], ["C", 0.1667, 0.8333, 0.1494], ["C", 0.0, 0.0, 0.1494], ["C", 0.1667, 0.3333, 0.1494], ["C", 0.3333, 0.6667, 0.1494], ["C", 0.3333, 0.1667, 0.1494], ["C", 0.5, 0.5, 0.1494], ["C", 0.6667, 0.8333, 0.1494], ["C", 0.5, 1.0, 0.1494], ["C", 0.6667, 0.3333, 0.1494], ["C", 0.8333, 0.6667, 0.1494], ["C", 0.8333, 0.1667, 0.1494], ["Si", 1.0, 0.5, 0.1839], ["Si", 0.1667, 0.8333, 0.1839], ["Si", 0.0, 0.0, 0.1839], ["Si", 0.1667, 0.3333, 0.1839], ["Si", 0.3333, 0.6667, 0.1839], ["Si", 0.3333, 0.1667, 0.1839], ["Si", 0.5, 0.5, 0.1839], ["Si", 0.6667, 0.8333, 0.1839], ["Si", 0.5, 1.0, 0.1839], ["Si", 0.6667, 0.3333, 0.1839], ["Si", 0.8333, 0.6667, 0.1839], ["Si", 0.8333, 0.1667, 0.1839], ["C", 0.1667, 0.6667, 0.1955], ["C", 0.3333, 0.0, 0.1955], ["C", 0.1667, 0.1667, 0.1955], ["C", 0.3333, 0.5, 0.1955], ["C", 0.5, 0.8333, 0.1955], ["C", 0.5, 0.3333, 0.1955], ["C", 0.6667, 0.6667, 0.1955], ["C", 0.8333, 0.0, 0.1955], ["C", 0.6667, 0.1667, 0.1955], ["C", 0.8333, 0.5, 0.1955], ["C", 0.0, 0.8333, 0.1955], ["C", 0.0, 0.3333, 0.1955], ["H", 0.1667, 0.6667, 0.215], ["H", 0.3333, 0.0, 0.215], ["H", 0.1667, 0.1667, 0.215], ["H", 0.3333, 0.5, 0.215], ["H", 0.5, 0.8333, 0.215], ["H", 0.5, 0.3333, 0.215], ["H", 0.6667, 0.6667, 0.215], ["H", 0.8333, 0.0, 0.215], ["H", 0.6667, 0.1667, 0.215], ["H", 0.8333, 0.5, 0.215], ["H", 0.0, 0.8333, 0.215], ["H", 0.0, 0.3333, 0.215], ["Ba", 0.7623, 0.0153, 0.6868], ["O", 0.3362, 0.6795, 0.97], ["Ba", 0.6751, 0.5378, 0.9375], ["O", 0.3456, 0.149, 0.9694], ["O", 0.8411, 0.6778, 0.5308], ["O", 0.8526, 0.0687, 0.6461], ["Ba", 0.3908, 0.6974, 0.5478], ["O", 0.704, 0.2265, 0.6861], ["O", 0.4517, 0.4963, 0.7705], ["N", 0.195, 0.9317, 0.7364], ["O", 0.4344, 0.5685, 0.7056], ["O", 0.0399, 0.5115, 0.7159], ["O", 0.223, 0.1841, 0.7059], ["O", 0.0769, 0.3615, 0.9126], ["O", 0.6485, 0.2877, 0.8585], ["Ba", 0.9462, 0.3675, 0.5633], ["Nb", 0.1212, 0.0636, 0.7304], ["O", 0.3859, 0.1913, 0.8243], ["O", 0.4286, 0.9114, 0.7062], ["O", 0.6634, 0.3335, 0.532], ["Ba", 0.8929, 0.872, 0.6273], ["O", 0.4843, 0.4868, 0.9691], ["O", 0.9824, 0.9958, 0.533], ["O", 0.0064, 0.0118, 0.9683], ["O", 0.4794, 0.4695, 0.8522], ["Ba", 0.2415, 0.6392, 0.6862], ["O", 0.1344, 0.5919, 0.5985], ["Ba", 0.0501, 0.8544, 0.9396], ["O", 0.1593, 0.1766, 0.7588], ["O", 0.7224, 0.3481, 0.5922], ["Ba", 0.4823, 0.0578, 0.8909], ["O", 0.3578, 0.2316, 0.6008], ["Nb", 0.37, 0.9185, 0.7379], ["O", 0.7427, 0.8223, 0.7808], ["O", 0.851, 0.6704, 0.9692], ["N", 0.2438, 0.0096, 0.5256], ["Ba", 0.2233, 0.4544, 0.7477], ["Ba", 0.8906, 0.073, 0.7744], ["Ba", 0.5233, 0.1199, 0.5612], ["O", 0.9185, 0.9873, 0.728], ["O", 0.6541, 0.4455, 0.8129], ["Nb", 0.5199, 0.1577, 0.95], ["O", 0.6371, 0.8022, 0.5302], ["O", 0.1556, 0.9095, 0.6004], ["O", 0.4257, 0.7034, 0.9202], ["O", 0.5607, 0.4174, 0.6701], ["O", 0.2231, 0.761, 0.6458], ["O", 0.3095, 0.7421, 0.7528], ["Ba", 0.4749, 0.7885, 0.6191], ["O", 0.0085, 0.1868, 0.5903], ["O", 0.8171, 0.1615, 0.5327], ["Ba", 0.8374, 0.4964, 0.6835], ["O", 0.3822, 0.5471, 0.6523], ["Nb", 0.2957, 0.0623, 0.6188], ["Ba", 0.7513, 0.2188, 0.629], ["O", 0.5158, 0.083, 0.7538], ["Ba", 0.6618, 0.5269, 0.5591], ["Ba", 0.0091, 0.6354, 0.7518], ["O", 0.1491, 0.3465, 0.9712], ["Ba", 0.7849, 0.9627, 0.5636], ["Ba", 0.0613, 0.5143, 0.9519], ["Ba", 0.9053, 0.4226, 0.8202], ["Ba", 0.4259, 0.2511, 0.7782], ["Ba", 0.615, 0.4638, 0.6193], ["O", 0.6659, 0.7026, 0.603], ["Ba", 0.7691, 0.2867, 0.7345], ["O", 0.4737, 0.9773, 0.9718], ["N", 0.6526, 0.8393, 0.965], ["Ba", 0.8687, 0.0898, 0.9392], ["O", 0.8453, 0.2117, 0.9714], ["O", 0.055, 0.4818, 0.8547], ["Nb", 0.0691, 0.62, 0.6282], ["O", 0.4623, 0.0692, 0.6324], ["O", 0.9399, 0.6051, 0.9182], ["N", 0.5792, 0.0227, 0.9295], ["O", 0.957, 0.3718, 0.7734], ["Ba", 0.882, 0.406, 0.8916], ["O", 0.468, 0.4843, 0.5314], ["Ba", 0.1245, 0.2821, 0.6294], ["Ba", 0.4226, 0.1328, 0.6801], ["Nb", 0.5149, 0.5633, 0.6756], ["Ba", 0.653, 0.6702, 0.7406], ["Ba", 0.2875, 0.3124, 0.9408], ["Ba", 0.2651, 0.5147, 0.8834], ["O", 0.1636, 0.3639, 0.5317], ["O", 0.6826, 0.739, 0.6715], ["O", 0.1649, 0.8056, 0.9705], ["Nb", 0.4959, 0.83, 0.9478], ["O", 0.8975, 0.6272, 0.6338], ["O", 0.5208, 0.8987, 0.5806], ["Ba", 0.5614, 0.6405, 0.8074], ["O", 0.0367, 0.5595, 0.5313], ["O", 0.0224, 0.4571, 0.6475], ["N", 0.4716, 0.2217, 0.921], ["O", 0.2, 0.085, 0.6447], ["Ba", 0.0723, 0.8016, 0.5537], ["O", 0.7598, 0.5112, 0.732], ["Ba", 0.2002, 0.199, 0.5566], ["N", 0.66, 0.3258, 0.9663], ["O", 0.4712, 0.9499, 0.528], ["Nb", 0.5368, 0.3447, 0.8398]]}, "definitions": "The barrier for holes is the channel's valence edge less the insulator's, and that for electrons is the insulator's conduction edge less the channel's. By our own rule, the glass's valence edge passes over one filled level for every 20 anions, which in oxides usually puts it 0.2 to 0.7 eV under the highest, and with nitrogen can put it further. Its conduction edge passes over up to as many empty levels that are spread over fewer than ten atoms.", "run_times": ["r²SCAN and HSE06 on the channel's crystal (8 atoms): 8 s on 16 vCPUs (Intel Xeon).", "melt, quench and vibrations of the glass with PET-MAD, 6 runs (90 atoms): 1,623 to 1,801 s each on 4 vCPUs (AMD EPYC).", "r²SCAN relaxation of the glass in the DFT code, 6 runs (90 atoms): 170 to 760 s each on 16 vCPUs (AMD EPYC, Intel Xeon).", "levels of the glass in the DFT code, once with HSE06 and twice with dielectric-dependent PBE0, 6 runs (90 atoms): 284 to 591 s each on 16 vCPUs (AMD EPYC, Intel Xeon).", "melt and quench of the insulator on the channel with PET-MAD, 10 runs (269 atoms): 977 to 3,625 s each on 16 vCPUs (AMD EPYC).", "r²SCAN relaxation of the stack in the DFT code, 10 runs (365 atoms): 337 to 816 s each on 16 vCPUs (AMD EPYC, Intel Xeon)."]}